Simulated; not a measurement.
{"formula": "Sr5Ga6O14", "space_group": "P2_1/c", "property": "band gap", "method": {"name": "HSE06, without phonons or spin–orbit coupling, but for the values that name the coupling", "program": "dft"}, "notes": ["Coordinates of k are in the reciprocal axes of the conventional cell.", "The remaining notes are on the crystal's structure and ground state.", "The measured crystal that matches it was made under high pressure, and may be only metastable at normal pressure."], "structure": {"cell": {"a": 8.155, "b": 8.191, "c": 10.895, "beta": 92.34}, "sites": [["Sr", "2a", 0, 0, 0], ["Sr", "4e", 0.1594, 0.09, 0.469], ["Sr", "4e", 0.4083, 0.7477, 0.0026], ["Ga", "4e", 0.1043, 0.7286, 0.7394], ["Ga", "4e", 0.2688, 0.0862, 0.753], ["Ga", "4e", 0.3867, 0.0597, 0.2122], ["O", "4e", 0.1015, 0.1816, 0.8378], ["O", "4e", 0.1058, 0.7208, 0.9056], ["O", "4e", 0.1631, 0.5774, 0.1618], ["O", "4e", 0.228, 0.5819, 0.6514], ["O", "4e", 0.3369, 0.2381, 0.6387], ["O", "4e", 0.4133, 0.0586, 0.3772], ["O", "4e", 0.4243, 0.0104, 0.8654]], "relaxed_in": "r²SCAN", "starting_structure": "a measured one from the Crystallography Open Database"}, "values": {"band_gap_eV": 4.76, "gap_type": "direct", "valence_top_at": "Γ", "conduction_bottom_at": "Γ", "least_direct_gap_eV": 4.76, "band_gap_with_spin_orbit_eV": 4.76}, "ground_state": {"method": "r²SCAN", "program": "dft", "energy_above_hull_meV_per_atom": 4, "band_gap_eV": 3.69, "magnetic_order": "none"}, "notes_on_the_results": {"notes": ["The valence bands are as high at the zone-boundary point k = (0.5, 0, 0), to within 0.01 eV.", "Spin–orbit coupling doesn't change the gap in r²SCAN on this structure, and so is taken not to change HSE06's."], "on_the_method": {"known_error": "In our tests on crystals other than halides to which it gave 4 to 6 eV, HSE06 missed 14 measured band gaps by 0.4 eV on average, nearly always too narrow, and 28 edges of absorption by as much, either way."}}, "run_times": {"this_property": ["HSE06 single point with band energies (50 atoms, 8 k-points, bands at 1 k-point): 3.4 min on 32 vCPUs (AMD EPYC).", "r²SCAN+SOC single point with band energies (50 atoms, 18 k-points, with a search for the band edges over many further k-points): 2.3 h on 16 vCPUs (AMD EPYC).", "Together these used 39 vCPU-hours.", "Of these, the runs added for a study of the band edges with spin–orbit coupling (methods run: r²SCAN+SOC) used 37 vCPU-hours.", "A calculation may also rest on runs that weren't added for it."]}}